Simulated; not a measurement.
{"formula": "AgMnAs2O7", "space_group": "C2", "property": "relaxed structure and formation energy", "method": {"name": "r²SCAN+U (U = 1.7 eV on Mn)", "program": "dft", "known_error": "On oxides and halides with a U in our tests, it missed measured formation enthalpies by 0.03 eV per atom and volumes by 1% on average. Its competing phases and elements may have used one too. Put on one zero, their energies agreed within 0.13 meV per atom in nine of ten, but about one magnetic run in fifty ended in another state."}, "notes": ["A learned potential took the relaxation's first steps, and DFT finished it. No distortion of lower symmetry was looked for, except any that an order of spins or orbitals brings, so the crystal may be unstable against one.", "The hull is built from a list of measured and predicted phases of these elements, in the same method. Most of those were relaxed by a learned potential and then loosely by DFT, which in a few left the potential's cell as it was.", "The energies of the metals with a U, and of O₂, F₂ and Cl₂, each have a shift that is fitted to measured formation enthalpies.", "A label such as O1 counts that element's sites, in the structure's order.", "The formation energy is relative to fcc Ag, Mn's fitted energy, black As (not its usual form) and O₂'s fitted energy.", "Our list of phases has no other structure of this formula, so none was compared.", "Its gap is called direct or indirect in the zone of the magnetic cell, which is twice as large as the crystal's primitive cell and folds its bands.", "In our tests on oxides, the gap in r²SCAN with a U missed measured ones by 0.5 eV on average, and was about as often too wide as too narrow.", "r²SCAN+U can choose the wrong magnetic order, or give one to a crystal that really has none."], "caution": "Some of these results are doubtful; see the notes after them.", "values": {"formation_energy_eV_per_atom": -1.389, "energy_above_hull_meV_per_atom": 24, "band_gap_eV": 0.34, "gap_is_direct": false, "least_direct_gap_eV": 0.64, "density_g_per_cm3": 5.09, "volume_Å3_per_atom": 12.58, "magnetic_order": "antiferromagnetic", "kind_of_order_is_decided_in_this_method": false, "net_moment_μB_per_formula_unit": 0.0, "dimensions_of_bonding": 3, "is_polar": true, "nearest_neighbours_Å": {"As–O": 1.65, "Mn–O": 1.92, "Ag–O": 2.28}, "neighbours": {"Ag": "8 O (4 at 2.28 to 2.37 and 4 at 2.72 to 2.89 Å)", "Mn": "6 O (2 at 1.92, 2 at 2.07 and 2 at 2.13 Å) [MnO₆ octahedron, uneven bonds, angles 84 to 100°]", "As": "4 O at 1.65 to 1.76 Å [AsO₄ tetrahedron, angles 97 to 115°]", "O1": "2 As at 1.76 Å (132° apart) and 2 Ag at 2.89 Å", "O2 and O4": "1 As at 1.67 to 1.71 Å, 1 Mn at 1.92 to 2.07 Å (As–O–Mn 128 to 131°) and 1 Ag at 2.28 to 2.37 Å", "O3": "1 As at 1.65 Å, 1 Mn at 2.13 Å (As–O–Mn 157°) and 1 Ag at 2.72 Å"}, "shortest_distances_of_other_pairs_Å": {"Ag–Mn": 3.34}, "lowest_mixture_of_other_formulas": [{"formula": "MnAsO4", "space_group": "P2_1/c", "share_of_atoms": 0.409, "formation_energy_eV_per_atom": -1.692, "structure_is_from": "the Materials Project"}, {"formula": "AgAs2O6", "space_group": "C2/c", "share_of_atoms": 0.204, "formation_energy_eV_per_atom": -1.147, "structure_is_from": "our own calculations"}, {"formula": "MnAs2O6", "space_group": "P-31m", "share_of_atoms": 0.204, "formation_energy_eV_per_atom": -1.639, "structure_is_from": "the Materials Project"}, {"formula": "Ag3AsO4", "space_group": "C2/c", "share_of_atoms": 0.182, "formation_energy_eV_per_atom": -0.831, "structure_is_by_analogy": true}], "energy_above_that_mixture_meV_per_atom": 24}, "structure": {"cell": {"a": 6.847, "b": 8.619, "c": 4.747, "beta": 98.81}, "sites": [["Ag", "2a", 0, 0, 0], ["Mn", "2a", 0, 0.3879, 0], ["As", "4c", 0.2195, 0.7268, 0.4156], ["O", "2b", 0, 0.8094, 0.5], ["O", "4c", 0.1262, 0.2165, 0.2759], ["O", "4c", 0.1741, 0.5605, 0.2444], ["O", "4c", 0.2203, 0.3755, 0.7938]], "relaxed_in": "r²SCAN+U (U = 1.7 eV on Mn)", "before_relaxation": {"source": "a calculated one from the Open Quantum Materials Database", "space_group": "C2", "cell": {"a": 6.87, "b": 8.803, "c": 4.747, "beta": 101.03}, "sites": [["Ag", "2a", 0, 0, 0], ["Mn", "2a", 0, 0.3859, 0], ["As", "4c", 0.2192, 0.7149, 0.4121], ["O", "2b", 0, 0.7938, 0.5], ["O", "4c", 0.1156, 0.2057, 0.2721], ["O", "4c", 0.1795, 0.5452, 0.2496], ["O", "4c", 0.2367, 0.3632, 0.8056]]}}, "notes_on_the_results": {"notes": ["Through its 8 O, Ag shares edges with 3 Mn and 2 As, and corners with 2 Ag and 6 As. Through its 6 O, Mn shares edges with 3 Ag, and corners with 6 As. Through its 4 O, As shares an edge with 1 Ag, and corners with 3 Ag, 3 Mn and 1 As (As–O–As 132°).", "The relaxed crystal is itself among the listed phases, one from OQMD.", "The magnetic order is undecided, since the lowest states are too close to rank with confidence.", "The gap depends on the order: in r²SCAN+U and on the same k-points, another state, with a net moment of 4.0 μB per formula unit, has a gap that is 0.20 eV narrower.", "Occupations of the d shells' natural orbitals, out of 1 for each spin, with U = 1.7 eV on Mn: Mn, majority 1.00, 0.99 × 2, 0.98, 0.50 and minority 0.20, 0.12, 0.07 × 2, 0.04.", "The electrons with a U may settle in several states, and this is the lowest that a search found in this cell."]}, "run_times": {"relaxation_and_ground_state": ["The learned potential PET-OMat, first guess at the structure, which DFT may not use (11 atoms): 8 s on 4 vCPUs (AMD EPYC).", "r²SCAN+U single point, 9 runs (spin-polarised): from 20 s (11 atoms, 75 k-points) to 30 s (11 atoms, 144 k-points, light settings) on 4 vCPUs (AMD EPYC), summing to 3.7 min.", "r²SCAN+U single point, 9 runs (spin-polarised): from 12 s (11 atoms, 192 k-points, light settings) to 63 s (44 atoms, 48 k-points, light settings) on 16 vCPUs (AMD EPYC), summing to 4.6 min.", "r²SCAN+U search for the lowest filling of the orbitals, 2 runs (spin-polarised, light settings): 14 s (22 atoms, 12 k-points) and 15 s (11 atoms, 3×3×3 k-mesh) on 4 vCPUs (AMD EPYC).", "r²SCAN+U relaxation (11 atoms, 288 k-points, spin-polarised, 8 steps): 41 s on 16 vCPUs (AMD EPYC).", "r²SCAN+U single point with band energies, 3 runs (22 atoms, 144 k-points, spin-polarised): from 29 s (bands at 22 k-points) to 80 s (bands at 163 k-points) on 16 vCPUs (AMD EPYC), summing to 2.4 min.", "Together these used 2.3 vCPU-hours."]}}